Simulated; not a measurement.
{"material": "amorphous B₅₅H₄₅ at 1.846 g/cm³", "family": "covalent amorphous films", "design": {"base": "B", "second": "H", "second_percent": 45, "third": null, "third_percent": 0, "fourth": null, "fourth_percent": 0, "packing": 101}, "nominal_atomic_percent": {"B": 55.0, "H": 45.0}, "method": "One cell of this glass, which learned potentials quenched from the melt and DFT then relaxed. One cell's values scatter about the glass's. Springs hindered gas molecules from forming while it was hot, and where there is Si they also hinder any O from bonding to C or H. The density is an input. So fast a quench leaves far more dangling bonds than a real film has, and the composition may really crystallise or unmix. VASP then calculated the cells in r²SCAN+rVV10 at one k-point, without spin. A cell counts as relaxed if no force is over 0.15 eV/Å. A learned potential proposes how the ions follow a strain or a field, and directions in which it slides are pinned. That can leave one cell's modulus a fifth too high. The moduli are Voigt's averages, an upper bound. Neighbours are counted within 0.4 Å of the sum of their covalent radii but not across four-membered rings, and their means are over the atoms other than hydrogen. The mean bond length averages each kind of bond's median, and leaves out bonds to hydrogen. The formation energy is from the elements' crystals and molecules, whose runs had their own cutoff and k-meshes, with no correction. The electrons' responses are plain r²SCAN's. The spectrum is of independent electrons on a finer mesh, with the empty bands raised by HSE06's shift. The index is at 633 nm, from ε∞ in a finite field, with that spectrum's dispersion. A defect's absorption can pull a cell's index below √ε∞.", "check_against_measurements": {"summary": "Against measurements on deposited films, at their measured densities, this method's mean error, and its root-mean-square error in a change, were: Young's modulus 15% high and 31% (9 cases, and 4 with no value); index 31% high and 76% (10 cases, and 7 with no value); dielectric constant κ 4% low and 23% (13 cases, and 1 with no value). Over amorphous materials of all sorts, they were 1% high and 2% for 50 bond lengths, and 1% high and 13% for 53 coordination numbers. The index did no better than predicting no change. No formation energy or thermal conductivity was compared.", "properties": {"Young's modulus": {"bar": "missed, with an error in a change of 31%, against a bar of 22% and 143% for predicting no change", "least_change_taken_as_resolved": "37%"}, "dielectric constant κ": {"bar": "missed, with an error in a change of 23%, against a bar of 15% and 40% for predicting no change", "least_change_taken_as_resolved": "27%"}, "mean bond length": {"bar": "missed, with an error in a change of 2.7% among films, against a bar of 2% and 22% for predicting no change", "least_change_taken_as_resolved": "4%"}, "mean coordination number": {"bar": "missed, with an error in a change of 13% (15% among films), against a bar of 10% and 69% for predicting no change", "least_change_taken_as_resolved": "17%"}}, "failed": {"refractive index": "an error in a change of 76%, against a bar of 3.5% and 18% for predicting no change"}}, "atoms_in_the_cell": {"B": 80, "H": 66}, "density_g_per_cm3": 1.846, "youngs_modulus_gpa": 173.308, "mean_coordination": 6.388, "mean_bond_length_angstrom": 1.774, "formation_energy_ev_per_atom": 0.092, "pressure_gpa": 18.562, "bulk_modulus_gpa": 134.84, "shear_modulus_gpa": 67.394, "hse06_gap_between_levels_at_gamma_ev": 0.631, "failures": ["It gave no response to a field. Its ε∞ was very uneven or far too large, as a level in the gap can make it, and is left out."], "structure_from_the_learned_potential": {"cubic_cell_side_angstrom": 9.427, "positions_angstrom": {"B": [[8.438, 6.972, 6.111], [3.808, 8.737, 1.498], [3.439, 6.597, 8.273], [8.037, 9.283, 2.996], [2.206, 1.167, 3.064], [8.935, 8.586, 5.745], [2.539, 4.817, 4.517], [2.239, 2.898, 6.687], [7.477, 4.42, 8.181], [4.975, 3.635, 6.883], [8.477, 1.226, 8.444], [6.301, 3.256, 8.058], [3.229, 6.066, 0.388], [2.28, 7.619, 7.576], [6.533, 9.015, 3.648], [8.009, 0.904, 1.728], [7.377, 8.241, 6.302], [0.293, 2.671, 4.462], [4.386, 4.709, 4.297], [7.338, 7.669, 2.666], [3.285, 3.865, 3.141], [2.205, 2.823, 2.317], [6.499, 3.509, 1.388], [9.199, 8.068, 2.993], [4.0, 9.17, 9.231], [1.048, 8.075, 8.61], [9.204, 0.846, 0.516], [0.808, 2.219, 2.92], [7.264, 7.294, 7.734], [6.747, 6.746, 5.263], [0.796, 1.079, 4.14], [6.217, 4.367, 9.314], [7.991, 2.786, 7.747], [7.613, 0.102, 4.979], [7.039, 6.199, 3.605], [5.964, 7.454, 3.869], [2.387, 9.186, 8.415], [1.394, 3.786, 3.557], [4.397, 7.465, 0.096], [8.218, 5.929, 4.783], [2.704, 7.852, 2.594], [0.115, 2.402, 9.228], [7.553, 0.416, 0.179], [1.119, 8.084, 2.045], [6.747, 1.616, 8.542], [4.584, 2.872, 3.997], [0.678, 7.391, 0.626], [9.358, 3.82, 0.776], [9.006, 3.961, 8.586], [3.854, 2.318, 7.094], [3.991, 5.194, 7.055], [5.653, 2.744, 0.072], [6.492, 1.546, 1.052], [1.764, 6.493, 8.93], [3.728, 1.267, 4.257], [9.21, 9.209, 4.227], [3.075, 1.486, 5.892], [3.655, 2.164, 2.802], [3.305, 3.8, 7.658], [8.153, 3.771, 1.913], [8.65, 6.535, 3.273], [1.999, 6.595, 1.546], [6.155, 8.449, 5.194], [2.728, 0.464, 0.553], [3.617, 5.754, 5.497], [1.071, 9.169, 0.624], [2.39, 4.771, 6.396], [2.23, 0.546, 4.796], [5.124, 5.09, 5.836], [2.2, 9.344, 2.006], [3.835, 8.18, 7.93], [5.55, 3.633, 5.144], [1.358, 3.691, 5.363], [3.744, 6.96, 1.656], [7.425, 2.34, 2.305], [0.058, 7.341, 4.611], [1.235, 1.807, 5.678], [9.126, 2.285, 1.681], [7.884, 4.719, 0.436], [4.743, 2.117, 5.617]], "H": [[6.563, 5.272, 3.096], [8.868, 0.627, 7.529], [3.552, 4.952, 0.534], [1.153, 5.539, 8.666], [9.017, 6.971, 0.65], [6.208, 3.233, 6.828], [4.374, 0.306, 4.112], [4.745, 9.171, 2.049], [2.839, 1.621, 0.438], [6.22, 6.78, 7.814], [3.552, 4.517, 2.201], [9.027, 6.367, 6.937], [4.091, 1.625, 7.995], [7.899, 5.853, 0.741], [4.524, 6.325, 2.242], [7.476, 5.208, 7.328], [4.874, 0.463, 9.002], [4.871, 5.371, 3.471], [7.163, 2.273, 3.443], [1.536, 2.709, 7.617], [5.559, 7.272, 0.159], [4.503, 2.611, 0.201], [3.078, 3.807, 8.802], [6.992, 7.546, 1.542], [2.956, 7.714, 3.73], [8.003, 7.26, 8.623], [8.299, 4.312, 2.916], [5.589, 2.676, 3.396], [1.249, 2.293, 8.934], [0.277, 9.023, 6.49], [7.485, 1.216, 5.345], [5.728, 4.038, 2.099], [7.04, 8.615, 7.465], [2.094, 5.832, 4.108], [5.157, 8.799, 5.679], [4.521, 5.996, 7.852], [0.074, 8.214, 8.012], [8.222, 2.687, 6.594], [6.06, 5.925, 6.018], [5.621, 1.357, 5.797], [2.254, 8.816, 4.973], [8.583, 2.901, 4.635], [0.338, 4.514, 7.9], [6.724, 3.559, 5.008], [3.565, 6.917, 5.355], [0.398, 4.239, 5.781], [0.875, 4.447, 1.038], [4.579, 8.409, 7.063], [1.999, 0.659, 7.785], [9.228, 5.819, 2.574], [1.172, 7.016, 4.786], [1.597, 5.629, 2.062], [4.853, 7.279, 3.622], [5.579, 0.957, 1.477], [2.201, 3.062, 1.176], [7.116, 8.759, 0.055], [1.566, 5.463, 6.85], [3.16, 0.445, 6.459], [8.436, 4.82, 5.079], [0.529, 1.355, 6.497], [1.941, 7.563, 6.458], [4.28, 1.834, 1.89], [0.732, 4.633, 3.092], [5.474, 5.257, 9.395], [6.13, 0.935, 7.792], [5.794, 0.355, 3.194]]}}, "structure_relaxed_by_dft": {"cubic_cell_side_angstrom": 9.427, "positions_angstrom": {"B": [[8.424, 6.881, 6.106], [3.819, 8.738, 1.559], [3.438, 6.584, 8.31], [7.978, 9.319, 2.969], [2.234, 1.209, 3.061], [9.007, 8.504, 5.697], [2.544, 4.828, 4.5], [2.204, 2.897, 6.688], [7.448, 4.371, 8.129], [4.941, 3.554, 6.814], [8.48, 1.197, 8.38], [6.291, 3.178, 8.042], [3.302, 6.049, 0.426], [2.259, 7.589, 7.616], [6.538, 9.152, 3.759], [7.986, 0.884, 1.651], [7.426, 8.162, 6.35], [0.259, 2.678, 4.465], [4.379, 4.73, 4.259], [7.261, 7.714, 2.615], [3.28, 3.871, 3.156], [2.171, 2.861, 2.283], [6.458, 3.467, 1.354], [9.072, 8.134, 2.811], [3.991, 9.161, 9.277], [1.003, 8.018, 8.652], [9.215, 0.828, 0.458], [0.78, 2.233, 2.931], [7.297, 7.166, 7.751], [6.75, 6.735, 5.231], [0.791, 1.049, 4.182], [6.197, 4.325, 9.287], [7.989, 2.761, 7.7], [7.626, 0.091, 5.1], [6.956, 6.241, 3.517], [5.934, 7.499, 3.881], [2.372, 9.157, 8.423], [1.366, 3.824, 3.581], [4.425, 7.456, 0.095], [8.244, 5.937, 4.658], [2.775, 7.828, 2.632], [0.115, 2.392, 9.17], [7.547, 0.392, 0.111], [1.166, 7.985, 2.095], [6.725, 1.562, 8.499], [4.608, 2.851, 3.941], [0.687, 7.312, 0.673], [9.344, 3.836, 0.723], [8.992, 3.975, 8.537], [3.805, 2.248, 7.09], [3.983, 5.154, 7.026], [5.621, 2.704, 0.048], [6.473, 1.511, 1.027], [1.806, 6.428, 8.972], [3.689, 1.259, 4.213], [9.202, 9.177, 4.195], [3.028, 1.576, 5.851], [3.636, 2.179, 2.761], [3.316, 3.759, 7.645], [8.15, 3.734, 1.894], [8.583, 6.53, 3.134], [2.05, 6.534, 1.579], [6.184, 8.502, 5.243], [2.695, 0.445, 0.579], [3.619, 5.763, 5.486], [1.046, 9.135, 0.62], [2.406, 4.776, 6.363], [2.251, 0.518, 4.912], [5.137, 5.08, 5.765], [2.175, 9.314, 2.064], [3.837, 8.177, 7.966], [5.558, 3.617, 5.101], [1.274, 3.732, 5.388], [3.802, 6.952, 1.679], [7.422, 2.31, 2.298], [0.061, 7.275, 4.499], [1.166, 1.85, 5.7], [9.137, 2.283, 1.62], [7.84, 4.693, 0.416], [4.736, 2.136, 5.595]], "H": [[6.498, 5.3, 3.0], [8.809, 0.551, 7.453], [3.676, 4.94, 0.523], [1.268, 5.446, 8.686], [9.033, 6.851, 0.626], [6.168, 3.151, 6.823], [4.293, 0.258, 4.162], [4.718, 9.177, 2.164], [2.754, 1.611, 0.472], [6.219, 6.709, 7.751], [3.531, 4.558, 2.24], [9.048, 6.231, 6.877], [4.011, 1.536, 7.985], [7.806, 5.826, 0.751], [4.626, 6.349, 2.247], [7.414, 5.109, 7.216], [4.826, 0.517, 9.084], [4.851, 5.425, 3.469], [7.199, 2.264, 3.451], [1.426, 2.832, 7.602], [5.584, 7.251, 0.105], [4.464, 2.565, 0.159], [3.105, 3.827, 8.794], [6.868, 7.658, 1.506], [3.004, 7.722, 3.778], [8.008, 7.087, 8.661], [8.268, 4.294, 2.903], [5.602, 2.615, 3.353], [1.272, 2.261, 8.897], [0.404, 8.915, 6.406], [7.559, 1.19, 5.522], [5.675, 3.952, 2.095], [7.124, 8.528, 7.513], [2.133, 5.836, 4.057], [5.19, 8.866, 5.739], [4.477, 5.901, 7.905], [0.046, 8.14, 8.008], [8.212, 2.703, 6.543], [6.095, 5.895, 6.024], [5.584, 1.34, 5.731], [2.219, 8.765, 4.964], [8.553, 2.916, 4.638], [0.329, 4.508, 7.83], [6.739, 3.546, 4.979], [3.569, 6.936, 5.414], [0.346, 4.249, 5.891], [0.848, 4.471, 1.015], [4.578, 8.411, 7.091], [1.998, 0.627, 7.768], [9.143, 5.837, 2.398], [1.168, 6.935, 4.684], [1.688, 5.575, 2.123], [4.795, 7.406, 3.705], [5.602, 0.879, 1.466], [2.18, 3.153, 1.151], [7.137, 8.723, 9.405], [1.595, 5.47, 6.822], [2.903, 0.411, 6.27], [8.484, 4.811, 4.862], [0.475, 1.397, 6.536], [1.902, 7.502, 6.502], [4.243, 1.87, 1.823], [0.7, 4.664, 3.134], [5.441, 5.213, 9.326], [6.108, 0.886, 7.731], [5.824, 0.563, 3.374]]}}, "run_times": ["melt and quenches on learned NEPs in LAMMPS, and an anneal on PET-MAD-S 1.6, 6 runs (146 to 148 atoms): 7,671 to 8,318 s each on 4 vCPUs (AMD EPYC).", "r²SCAN+rVV10 relaxation in VASP, 5 runs (146 to 148 atoms): 354 to 1,175 s each on 16 vCPUs (AMD EPYC, Intel Xeon).", "r²SCAN response to a field in VASP, 3 runs (146 to 148 atoms): 510 to 654 s each on 16 vCPUs (AMD EPYC, Intel Xeon).", "r²SCAN+rVV10 force constants in VASP, 3 runs (146 to 148 atoms): 512 to 875 s each on 16 vCPUs (AMD EPYC).", "r²SCAN+rVV10 elastic constants in VASP, 5 runs (146 to 148 atoms): 602 to 822 s each on 16 vCPUs (AMD EPYC, Intel Xeon).", "HSE06 levels in VASP, 3 runs (146 to 148 atoms): 48 to 51 s each on 16 vCPUs (AMD EPYC, Intel Xeon).", "r²SCAN optical spectrum in VASP, 3 runs (146 to 148 atoms): 189 to 227 s each on 16 vCPUs (AMD EPYC, Intel Xeon)."]}